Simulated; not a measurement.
{"material": "amorphous SiO₂/largely crystalline HfO₂ with an oxide layer of 75% Y and 25% Ga", "family": "dipole layers between amorphous silica and largely crystalline hafnia", "design": {"dopant": "Ga", "codopant": "Y", "share": 75}, "added_cations_1e14_per_cm2": {"Ga": 1.81, "Y": 5.44}, "method": "Learned potentials made this structure. NEP89 quenched the two films, and PET-MAD relaxed them, and then, with every mass set to 25 u, melted the middle of the stack at 5000 K, held it at 3200 K for 4.5 ps, cooled it to 1400 K in 9 ps and then to 100 K, and relaxed it. r²SCAN at 500 eV (PAW, Γ point, dipole correction) then relaxed it for up to 12 steps, towards 0.12 eV/Å. Atoms tagged 0 stayed where the potentials put them, and those tagged 2 moved as one body. The undoped stacks' and crystalline oxides' values were calculated beforehand in the DFT code, with the same PAW files. A threshold shift is the vacuum step of a blank, which is the same stack with a layer of HfO₂, less this stack's.", "check_against_measurements": "This method missed its check: for six elements, differences between mean shifts were 0.32 V off, where 0.25 was allowed and predicting no change gives 0.44. That supports a large change's direction, and not its size. The other quantities are unchecked. No measured shift was compared for Ga. Measured with Y alone, in other stacks: −0.14 V for 0.1 nm of its oxide, and −0.22 V for 0.7 nm (Zheng et al., IEEE Transactions on Electron Devices, 2022).", "limits": "There is no silicon channel, gate metal or fixed charge, and the layer was put at the interface by hand. The potentials have no explicit long-range electrostatics. PET-MAD's energies favour large dipoles more than r²SCAN's do, so it probably exaggerates differences between layers. The slab's free faces can set its gap. The melt's height is fixed by an assumed volume for each oxide, which the added thickness mostly repeats.", "note": "This is one small glass. Its step scatters from glass to glass by 0.6 to 1.2 V, depending on the layer, so only the mean of many is a prediction. A state's shares are as the DFT code divides it among the atoms, and another division would give other shares.", "zero_of_the_shifts": "The blank only adds HfO₂ to HfO₂, which should shift nothing, yet its vacuum step lies 0.26 ± 0.05 V from that of the stack with no layer, for an unknown cause. So the zero of these shifts is unsure by about that much, and those from the blank were mostly more negative than the measured ones. This layer's mean shift is negative from the blank and positive from the stack with no layer, so the calculation doesn't show which way it moves a threshold.", "threshold_shift_of_all_cells_V": {"mean": -0.229, "standard_error": 0.067, "cells": 128, "mean_from_the_stack_with_no_layer": 0.036}, "r2SCAN": {"vacuum_step_hafnia_less_silica_eV": -1.565, "slab_gap_eV": 4.026, "highest_filled_state_shares": {"Si": 0.0, "O": 0.94, "Hf": 0.03, "Ga": 0.01, "Y": 0.01}, "lowest_empty_state_shares": {"Si": 0.0, "O": 0.42, "Hf": 0.56, "Ga": 0.01, "Y": 0.01}, "threshold_shift_V": -0.288, "largest_force_left_eV_per_angstrom": 0.084, "dopants": {"Ga": {"effective_coordination_number": 4.16, "oxygen_bond_angstrom": 1.884, "share_of_its_oxygens_on_Si": 0.33, "share_of_its_oxygens_on_Hf": 0.78}, "Y": {"effective_coordination_number": 5.25, "oxygen_bond_angstrom": 2.269, "share_of_its_oxygens_on_Si": 0.42, "share_of_its_oxygens_on_Hf": 0.62}}, "Si_O_Si_bridges": 41, "oxygens_on_one_Si": 14, "O_O_bonds": 0}, "structure_from_the_learned_potentials": {"cell_angstrom": [10.5, 10.5, 29.0], "elements": "Si Si Si O O O O O Si O O O O O O O O O Si O Si O O O Si O O O O O Si O Si O O Si Si O Si Si Si O O O Si O O O Si O O Si O Si Si O O O O O O O O Si O O O Si Si O Si Si Hf O O Hf Hf O Hf O O O O O O Hf O Hf O Hf Hf O O Hf Hf O O O O Hf O O Hf O O O O Hf Hf Hf O Hf O O O O O Hf O O O O O Hf O Hf Hf O Hf O O O Hf O Hf O O O O O Hf O O O Ga O Y O Y Y Y Ga O Y O O O O O O O Y O O", "tags": "10100011001001011011010010101011010110001111011001101101000110010101100012212221222112122222121212221112112111221111212111212122111122222121112111111111111111111111", "positions_angstrom": [[6.356, 7.714, 18.836], [5.356, 6.507, 5.9], [5.649, 1.342, 9.185], [4.18, 5.397, 5.739], [1.628, 4.806, 5.668], [1.114, 8.47, 7.834], [4.86, 1.822, 10.551], [6.28, 5.359, 11.961], [8.049, 5.33, 6.112], [6.78, 2.412, 8.565], [1.696, 5.086, 12.807], [6.089, 2.103, 6.048], [2.906, 4.525, 7.964], [3.984, 6.196, 12.703], [0.042, 10.028, 6.036], [8.151, 3.113, 11.412], [5.411, 2.882, 16.997], [6.75, 5.894, 5.307], [3.01, 5.586, 9.194], [7.334, 8.173, 11.442], [1.043, 8.726, 6.242], [5.324, 8.16, 9.865], [2.514, 9.02, 5.683], [9.442, 9.755, 8.368], [0.664, 1.9, 9.526], [4.476, 9.098, 7.586], [1.512, 7.443, 17.698], [7.927, 3.803, 6.62], [4.018, 3.692, 11.901], [8.487, 1.21, 6.817], [9.158, 3.934, 10.501], [2.226, 2.251, 10.013], [0.017, 8.71, 8.992], [10.016, 4.88, 11.593], [3.513, 2.834, 6.026], [3.386, 2.304, 11.218], [9.91, 0.739, 12.135], [0.571, 7.324, 5.582], [4.574, 1.642, 6.4], [4.758, 7.742, 8.42], [4.732, 5.137, 11.645], [10.446, 0.916, 10.592], [6.428, 0.008, 9.798], [5.462, 9.808, 12.144], [0.358, 5.767, 6.021], [10.309, 3.258, 9.604], [0.978, 9.126, 10.217], [5.62, 6.753, 7.483], [9.351, 6.058, 8.546], [1.702, 5.609, 10.18], [8.567, 5.042, 9.512], [4.083, 9.208, 6.006], [4.343, 5.344, 10.085], [0.89, 5.758, 11.581], [9.804, 0.37, 7.24], [9.725, 7.367, 9.397], [4.896, 7.964, 5.281], [0.142, 5.61, 7.642], [4.504, 1.344, 8.004], [8.352, 0.42, 12.278], [2.527, 8.925, 12.524], [0.369, 1.413, 7.944], [4.37, 0.25, 5.582], [2.8, 5.756, 13.823], [9.456, 5.36, 5.285], [0.556, 7.28, 11.984], [3.315, 7.041, 8.587], [1.134, 8.803, 11.778], [6.193, 9.163, 10.827], [8.207, 6.273, 7.432], [3.06, 4.377, 6.34], [7.349, 2.369, 7.029], [7.207, 2.337, 16.052], [9.887, 5.222, 23.663], [6.39, 8.028, 23.718], [8.151, 0.199, 19.486], [1.141, 9.18, 23.287], [9.889, 10.472, 23.664], [8.138, 3.929, 23.292], [9.281, 2.39, 16.246], [1.139, 7.71, 21.897], [1.137, 5.185, 21.705], [2.888, 5.222, 23.658], [6.767, 9.164, 19.469], [7.313, 2.709, 14.094], [2.889, 1.346, 22.188], [7.974, 0.814, 17.586], [8.141, 9.179, 23.291], [6.386, 2.779, 23.719], [6.388, 1.343, 22.194], [1.138, 3.93, 23.286], [8.136, 2.458, 21.905], [6.346, 1.196, 20.087], [2.89, 6.596, 22.188], [3.441, 4.131, 16.796], [4.647, 10.435, 21.706], [9.468, 6.257, 16.63], [2.89, 8.032, 23.714], [4.644, 5.186, 21.707], [4.639, 3.929, 23.289], [1.484, 4.336, 17.335], [2.958, 1.061, 20.127], [1.177, 0.074, 19.599], [8.14, 7.709, 21.902], [3.975, 5.912, 17.264], [0.194, 4.109, 14.84], [8.138, 5.182, 21.708], [5.258, 2.615, 19.013], [8.207, 5.1, 19.659], [10.076, 0.529, 16.766], [4.641, 7.71, 21.9], [9.887, 1.343, 22.191], [9.625, 6.664, 19.734], [9.86, 1.177, 20.136], [1.063, 1.029, 17.904], [6.651, 6.548, 19.934], [8.138, 10.433, 21.709], [10.166, 7.687, 17.947], [6.388, 5.22, 23.666], [6.236, 7.335, 14.35], [9.743, 4.139, 18.808], [10.126, 9.02, 16.264], [1.137, 10.435, 21.704], [7.592, 6.365, 15.685], [9.892, 8.031, 23.714], [4.389, 9.941, 19.687], [4.642, 9.18, 23.289], [1.137, 2.458, 21.897], [10.062, 4.258, 16.704], [4.681, 0.609, 18.116], [9.853, 9.53, 18.838], [3.073, 2.196, 15.851], [6.39, 6.593, 22.192], [4.639, 2.46, 21.899], [9.888, 6.594, 22.19], [6.389, 10.47, 23.667], [2.89, 10.472, 23.657], [6.769, 3.827, 19.224], [2.887, 2.782, 23.712], [7.679, 4.448, 16.097], [4.295, 0.744, 16.151], [2.682, 6.21, 20.018], [9.889, 2.781, 23.716], [2.6, 9.13, 19.446], [7.128, 6.849, 12.705], [3.187, 4.522, 14.766], [1.674, 2.513, 14.149], [0.182, 9.825, 12.667], [4.368, 8.458, 13.643], [9.0, 3.904, 13.477], [6.588, 1.425, 12.514], [3.156, 7.067, 18.469], [3.471, 9.672, 15.266], [1.572, 4.398, 19.587], [0.777, 0.67, 15.179], [2.872, 1.563, 12.52], [5.991, 0.864, 15.18], [2.502, 7.149, 14.533], [3.52, 3.539, 18.87], [10.341, 2.074, 12.938], [8.42, 6.09, 13.816], [1.318, 9.107, 14.787], [7.121, 7.323, 17.464], [4.755, 8.082, 18.705]]}, "structure_after_r2SCAN": {"cell_angstrom": [10.5, 10.5, 29.0], "elements": "Si Si Si O O O O O Si O O O O O O O O O Si O Si O O O Si O O O O O Si O Si O O Si Si O Si Si Si O O O Si O O O Si O O Si O Si Si O O O O O O O O Si O O O Si Si O Si Si Hf O O Hf Hf O Hf O O O O O O Hf O Hf O Hf Hf O O Hf Hf O O O O Hf O O Hf O O O O Hf Hf Hf O Hf O O O O O Hf O O O O O Hf O Hf Hf O Hf O O O Hf O Hf O O O O O Hf O O O Ga O Y O Y Y Y Ga O Y O O O O O O O Y O O", "tags": "10100011001001011011010010101011010110001111011001101101000110010101100012212221222112122222121212221112112111221111212111212122111122222121112111111111111111111111", "positions_angstrom": [[6.29, 7.787, 18.599], [5.356, 6.507, 5.9], [5.672, 1.314, 9.156], [4.18, 5.397, 5.739], [1.628, 4.806, 5.668], [1.114, 8.47, 7.834], [4.88, 1.751, 10.528], [6.344, 5.365, 11.83], [8.049, 5.33, 6.112], [6.78, 2.412, 8.565], [1.749, 5.023, 12.697], [6.089, 2.103, 6.048], [2.906, 4.525, 7.964], [4.03, 6.177, 12.569], [0.042, 10.028, 6.036], [8.18, 3.103, 11.336], [5.294, 2.975, 16.81], [6.75, 5.894, 5.307], [3.015, 5.587, 9.173], [7.397, 8.207, 11.362], [1.043, 8.726, 6.242], [5.323, 8.125, 9.869], [2.514, 9.02, 5.683], [9.442, 9.755, 8.368], [0.652, 1.884, 9.519], [4.476, 9.098, 7.586], [1.436, 7.757, 17.211], [7.927, 3.803, 6.62], [4.106, 3.66, 11.824], [8.487, 1.21, 6.817], [9.181, 3.927, 10.443], [2.217, 2.196, 10.044], [0.017, 8.71, 8.992], [10.028, 4.874, 11.541], [3.513, 2.834, 6.026], [3.427, 2.271, 11.186], [9.767, 0.704, 12.06], [0.571, 7.324, 5.582], [4.574, 1.642, 6.4], [4.758, 7.742, 8.42], [4.802, 5.109, 11.541], [10.349, 0.911, 10.532], [6.437, -0.039, 9.711], [5.428, 9.76, 12.07], [0.358, 5.767, 6.021], [10.366, 3.281, 9.572], [0.981, 9.108, 10.225], [5.62, 6.753, 7.483], [9.351, 6.058, 8.546], [1.707, 5.621, 10.141], [8.563, 5.029, 9.48], [4.083, 9.208, 6.006], [4.376, 5.303, 10.0], [0.895, 5.748, 11.537], [9.804, 0.37, 7.24], [9.722, 7.366, 9.396], [4.896, 7.964, 5.281], [0.142, 5.61, 7.642], [4.504, 1.344, 8.004], [8.191, 0.488, 12.24], [2.372, 8.992, 12.632], [0.369, 1.413, 7.944], [4.37, 0.25, 5.582], [2.876, 5.678, 13.681], [9.456, 5.36, 5.285], [0.549, 7.25, 11.988], [3.315, 7.041, 8.587], [1.024, 8.81, 11.806], [6.219, 9.158, 10.769], [8.207, 6.273, 7.432], [3.06, 4.377, 6.34], [7.349, 2.369, 7.029], [7.093, 2.447, 15.879], [9.797, 5.286, 23.385], [6.301, 8.093, 23.44], [8.083, 0.261, 19.238], [1.051, 9.244, 23.009], [9.799, 10.536, 23.386], [8.048, 3.993, 23.014], [9.183, 2.425, 15.87], [1.049, 7.774, 21.618], [1.048, 5.249, 21.427], [2.798, 5.286, 23.38], [6.659, 9.236, 19.252], [7.129, 2.895, 13.964], [2.799, 1.41, 21.91], [7.877, 0.9, 17.349], [8.051, 9.243, 23.013], [6.296, 2.843, 23.441], [6.298, 1.407, 21.916], [1.048, 3.994, 23.008], [8.047, 2.522, 21.627], [6.254, 1.24, 19.834], [2.8, 6.66, 21.91], [3.368, 4.19, 16.633], [4.557, 10.499, 21.428], [9.478, 6.279, 16.399], [2.8, 8.096, 23.436], [4.554, 5.25, 21.429], [4.549, 3.994, 23.011], [1.403, 4.457, 17.15], [2.876, 1.11, 19.842], [1.1, 0.126, 19.322], [8.05, 7.773, 21.624], [3.816, 6.008, 17.027], [0.23, 4.109, 14.683], [8.048, 5.246, 21.43], [5.13, 2.665, 18.822], [8.099, 5.14, 19.382], [9.945, 0.566, 16.442], [4.552, 7.774, 21.622], [9.797, 1.408, 21.913], [9.583, 6.672, 19.474], [9.778, 1.247, 19.871], [0.863, 1.095, 17.653], [6.559, 6.606, 19.683], [8.048, 10.497, 21.431], [10.063, 7.756, 17.71], [6.298, 5.284, 23.387], [6.235, 7.345, 14.203], [9.637, 4.135, 18.581], [9.836, 9.039, 16.075], [1.047, 10.499, 21.426], [7.58, 6.401, 15.513], [9.802, 8.095, 23.436], [4.354, 9.981, 19.422], [4.553, 9.244, 23.011], [1.047, 2.523, 21.619], [10.003, 4.283, 16.495], [4.643, 0.667, 17.877], [9.752, 9.534, 18.685], [2.918, 2.188, 15.796], [6.3, 6.657, 21.914], [4.55, 2.524, 21.621], [9.798, 6.658, 21.912], [6.3, 10.534, 23.389], [2.8, 10.536, 23.379], [6.654, 3.861, 19.042], [2.797, 2.846, 23.434], [7.619, 4.512, 16.08], [4.211, 0.781, 15.946], [2.513, 6.334, 19.695], [9.799, 2.845, 23.438], [2.541, 9.18, 19.127], [7.17, 6.851, 12.574], [3.308, 4.438, 14.59], [1.625, 2.432, 14.029], [-0.055, 9.767, 12.565], [4.323, 8.435, 13.542], [8.974, 3.832, 13.352], [6.374, 1.403, 12.569], [3.006, 7.235, 18.168], [3.482, 9.604, 15.235], [1.455, 4.46, 19.361], [0.778, 0.528, 15.003], [2.994, 1.538, 12.523], [5.885, 0.949, 14.924], [2.572, 7.045, 14.431], [3.413, 3.616, 18.696], [10.285, 2.007, 12.875], [8.429, 6.05, 13.701], [1.345, 8.878, 14.938], [7.168, 7.416, 17.289], [4.698, 8.142, 18.407]]}, "run_times": ["melt and quench of 2 cells with the learned potential PET-MAD, 64 runs (164 atoms): 2,831 to 5,038 s each on 4 vCPUs (AMD EPYC, Intel Xeon).", "r²SCAN relaxation, 128 runs (164 atoms): 103 to 878 s each on 16 vCPUs (AMD EPYC, Intel Xeon).", "HSE06 single point, 4 runs (164 atoms): 434 to 702 s each on 16 vCPUs (AMD EPYC, Intel Xeon)."]}